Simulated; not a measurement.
{"formula": "Cu3Au8Al2", "space_group": "C2/m", "property": "plasma frequency and Fermi velocity", "method": {"name": "r²SCAN", "program": "The DFT code and BoltzTraP2 26.3.1", "known_error": "In our tests on 28 metals, its plasma frequencies missed the measured ones by 13% in the median and were mostly too high, most of all in the magnets Fe and FeSn, at 1.7 and 2.6 times the measured."}, "notes": ["BoltzTraP2 interpolated the bands from 6346 irreducible k-points. The sums over the Fermi surface are at 300 K, without spin–orbit coupling. The plasma frequency is Drude's, unscreened. All electrons are taken to have one mean free path λ, which isn't calculated. Correlations that make electrons heavier are left out."], "values": {"plasma_frequency_eV": 4.7, "rms_fermi_velocity_1e5_m_per_s": 6.52, "resistivity_times_mean_free_path_1e-16_ohm_m2": 15.8, "lowest_plasma_frequency_eV": 4.29, "highest_plasma_frequency_eV": 5.17, "resistivity_times_mean_free_path_along_best_axis_1e-16_ohm_m2": 12.9, "resistivity_times_mean_free_path_along_worst_axis_1e-16_ohm_m2": 18.7}, "structure": {"cell": {"a": 10.889, "b": 7.328, "c": 5.522, "beta": 99.38}, "sites": [["Cu", "2a", 0, 0, 0], ["Cu", "4h", 0, 0.1673, 0.5], ["Au", "4i", 0.1941, 0, 0.3206], ["Au", "4i", 0.4133, 0, 0.6505], ["Au", "8j", 0.1222, 0.3035, 0.9184], ["Al", "4i", 0.1955, 0, 0.7761]], "relaxed_in": "r²SCAN", "starting_structure": "a calculated one from the Alexandria database"}, "ground_state": {"method": "r²SCAN", "program": "dft", "energy_above_hull_meV_per_atom": 59, "magnetic_order": "none"}, "notes_on_the_results": {"notes": ["The plasma frequency is 5.17 eV at 17° from the normal to the bc plane, 4.59 at 17° from c and 4.29 along b, with a root mean square of 4.70. On their own k-mesh, these sums have 0.33 states per eV and atom at the Fermi level.", "The resistivity times λ is 12.9 × 10⁻¹⁶ Ω m² at 14° from the normal to the bc plane, 17.1 at 14° from c and 18.7 along b, with a harmonic mean of 15.8."]}, "run_times": {"this_property": ["r²SCAN single point with band energies, 18 runs (13 atoms, 216 k-points): from 24 s (bands at 95 k-points) to 83 s (bands at 704 k-points) on 16 vCPUs (Intel Xeon), summing to 15 min.", "BoltzTraP2, band interpolation and Boltzmann transport, 4 runs (13 atoms, 5 bands): from 11 s (95 irreducible k-points) to 31 s (2,112 irreducible k-points) on 4 vCPUs (AMD EPYC), summing to 67 s.", "BoltzTraP2, band interpolation and Boltzmann transport (13 atoms, 5 bands, 6,346 irreducible k-points): 91 s on 32 vCPUs (AMD EPYC).", "Together these used 4.8 vCPU-hours."]}}